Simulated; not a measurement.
{"formula": "Ga2GeAt6", "space_group": "R3", "property": "electric field gradients and quadrupole couplings", "method": {"name": "r²SCAN+rVV10", "program": "dft", "known_error": "In our tests on 74 crystals, 83 quadrupole couplings of various elements lay typically 10% from the measured ones, and within 25% four times in five, though small ones can be far off."}, "notes": ["The gradients are for atoms at rest. Vzz is the tensor's principal value of largest size. A coupling is the size of eQVzz/h, for the isotope's tabulated quadrupole moment Q (Stone, IAEA, INDC(NDS)-0833, 2021). A site's number counts its element's sites in the structure's order.", "Spin–orbit coupling is left out, which can move the gradients at and beside At. In our tests it moved some heavy elements' by next to nothing, and Bi's in Bi₂Se₃ by over half.", "We haven't compared a gradient at At1 and At2 with measurement, so the known error doesn't cover it.", "The remaining notes are on the crystal's structure and ground state.", "Nearly all the compounds of At from which the hull is built are copies of like elements' compounds, so a missing competing phase is likelier than usual.", "Spin–orbit coupling, left out unless a result names it, is strong in At. In our r²SCAN tests it raised four astatides' formation energies by 0.2 eV per At atom, lowered KAtF₄'s by as much, and narrowed the astatides' gaps by up to 0.9 eV.", "The gap in r²SCAN+rVV10 is typically 20 to 30% too narrow, by our tests.", "With spin–orbit coupling a gap in r²SCAN+rVV10 is usually too narrow, so it needn't be nearer the real one than the gap without."], "caution": "Some of these results are doubtful; see the notes after them.", "structure": {"cell": {"a": 7.437, "c": 22.8}, "sites": [["Ga", "3a", 0, 0, 0], ["Ga", "3a", 0, 0, 0.1041], ["Ge", "3a", 0, 0, 0.384], ["At", "9b", 0.0095, 0.3495, 0.962], ["At", "9b", 0.0078, 0.657, 0.1403]], "relaxed_in": "r²SCAN+rVV10", "starting_structure": "a guess, made by putting other elements into a known structure and scaling its cell"}, "values": {"sites": {"Ga1": {"Vzz_1e21_V_per_m2": -7.73, "asymmetry": 0.0, "Vzz_axis": "along c (towards a neighbouring Ga)", "isotope": "69Ga", "quadrupole_coupling_size_MHz": 32.0, "highest_NQR_line_MHz": 16.0}, "Ga2": {"Vzz_1e21_V_per_m2": -7.58, "asymmetry": 0.0, "Vzz_axis": "along c (towards a neighbouring Ga)", "isotope": "69Ga", "quadrupole_coupling_size_MHz": 31.3, "highest_NQR_line_MHz": 15.7}, "Ge": {"Vzz_1e21_V_per_m2": -0.141, "asymmetry": 0.0, "isotope": "73Ge", "quadrupole_coupling_size_MHz": 0.666, "highest_NQR_line_MHz": 0.111}, "At1": {"Vzz_1e21_V_per_m2": -92.6, "asymmetry": 0.85}, "At2": {"Vzz_1e21_V_per_m2": -92.3, "asymmetry": 0.9}}}, "ground_state": {"method": "r²SCAN+rVV10", "program": "dft", "energy_above_hull_meV_per_atom": 32, "magnetic_order": "none"}, "notes_on_the_results": {"notes": ["By Löwdin's projections, Ga1's p orbital along the axis of Vzz holds 0.72 electrons, and the two across it 0.57 each on average; Ga2's p orbital along the axis of Vzz holds 0.72 electrons, and the two across it 0.57 each on average. These counts move charge from anions to cations, so they compare only between sites with like neighbours, and to about 0.03 electron. In our tests an imbalance of under 0.2 electron followed the gradient poorly.", "Where the asymmetry is near 1, Vzz's sign and axis say little."]}, "run_times": {"this_property": ["r²SCAN+rVV10 single point with electric field gradients (9 atoms, 100 k-points): 78 s on 4 vCPUs (Intel Xeon).", "r²SCAN+rVV10 single point (9 atoms, 100 k-points): 90 s on 4 vCPUs (Intel Xeon).", "Together these used 11 vCPU-minutes."]}}